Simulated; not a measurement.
{"formula": "Mg2ZnP2", "space_group": "P3m1", "property": "point defect", "of": {"defect": "Li on Mg's site", "site": ["Mg", "1a", 0, 0, 0]}, "method": {"name": "HSE06 supercell at one k-point, with the atoms held where r²SCAN left them after a search in PBEsol, and corrected for its size", "program": "VASP 6.6.1, with our DFT code for the band gap and the permittivities, and pydefect 0.10.1 for the correction"}, "notes": ["Only the nearest neighbours are listed, so longer bonds may be left out.", "A shallow level's depth isn't the hybrid's own, since the model takes its mass and permittivity from the study in r²SCAN.", "The remaining notes are on the crystal's structure and ground state.", "The gap in r²SCAN is typically 20 to 30% too narrow, by our tests."], "caution": "Some of these results are doubtful; see the notes after them.", "structure": {"cell": {"a": 4.015, "c": 6.551}, "sites": [["Mg", "1a", 0, 0, 0], ["Mg", "1b", "1/3", "2/3", 0.3596], ["Zn", "1c", "2/3", "1/3", 0.7272], ["P", "1a", 0, 0, 0.6099], ["P", "1c", "2/3", "1/3", 0.1335]], "relaxed_in": "r²SCAN", "starting_structure": "a calculated one from the Materials Project"}, "values": {"host_band_gap_eV": 1.65, "stable_charges": [0, -1], "transition_levels": [{"charges": "0/-1", "above_valence_band_eV": 0.0, "below_conduction_band_eV": 1.65, "kind": "shallow acceptor"}]}, "ground_state": {"method": "r²SCAN", "program": "our DFT code", "energy_above_hull_meV_per_atom": 15, "magnetic_order": "none"}, "notes_on_the_results": {"notes": ["Charges from +1 to −1 were calculated, in a supercell of 50 atoms whose images lie 9.6 Å apart. There, at one mean-value k-point, away from Γ, VASP relaxed ten defect structures with PBEsol, and then, with r²SCAN, the best at each charge that the defect held. A relaxation stops, often at its first step in the second functional, once it is predicted to gain under 4 meV more in the first or 8 meV in the second, and that gain is counted. One that runs out of steps may have up to 50 meV left. The size correction (after Kumagai and Oba) uses a static permittivity of 22 to 26 by axis. Of two sites it is on the one that is lowest at a charge of −1, by 0.03 eV in PBEsol. Its other charges were started only there, and on another site its levels may differ.", "VASP then ran HSE06 on two of the defect's structures and on the perfect cell, with the atoms held. Those are the states that were stable in r²SCAN or might become so, and the hybrid hasn't tested any other charge. The valence-band top is the perfect cell's highest level, moved by r²SCAN's step from its k-point to the true top, and the gap of 1.7 eV is HSE06's by our DFT code.", "As the Fermi level rises through the gap, the defect's charge goes from 0 to −1. (0/−1) is shallow: no deeper state of its hole was found, and a hydrogen-like model with a calculated band mass of 0.4 free-electron masses binds it by under 0.01 eV. No positive state was found to be stable in the gap.", "Counting from the valence-band top, the study from r²SCAN's energies, in the same gap, has (0/−1) shallow, under 0.01 eV from the valence-band top by a hydrogen-like model.", "At a charge of −1, it has 4 P at 2.44 to 2.54 Å and 3 Zn at 2.81 to 2.84 Å, where Mg had 4 P at 2.48 to 2.56 Å and 3 Zn at 2.93 Å.", "In HSE06 some of the charge is in a band at a charge of 0, so that state is left out.", "These further numbers aren't settled. A state at a charge of 0 isn't counted, since some of the charge is in a band. If it is counted, then by HSE06's own states, at 0 and −1, (0/−1) lies 0.08 eV above the valence-band top. The energy of so spread a hole depends on the cell. At its one k-point, the perfect crystal's highest filled level lies 0.21 eV below the valence-band top, and the hole gains up to 0.14 eV by exchange with itself."], "on_the_method": {"known_error": "Only two deep acceptors' levels were checked, which were 0.06 and 0.13 eV deeper than measured."}}, "run_times": {"this_property": ["Our DFT code, r²SCAN single point (5 atoms, 144 k-points): 5 s on 4 vCPUs (AMD EPYC).", "Our DFT code, HSE06 single point with band energies (5 atoms, 196 k-points, bands at 3 k-points): 33 s on 16 vCPUs (AMD EPYC).", "Our DFT code, r²SCAN single point with band energies (5 atoms, 243 k-points, bands at 4 k-points): 6 s on 4 vCPUs (AMD EPYC).", "Our DFT code, r²SCAN DFPT Γ-point phonons, permittivity and Born charges with their ground state (5 atoms, 196 k-points, 600-point k-mesh for the density and further k-points of its own for the field's response): 52 s on 4 vCPUs (AMD EPYC 9R45).", "pydefect, finite-size charge corrections, 10 runs: 2 to 3 s each on 4 vCPUs (AMD EPYC), summing to 28 s.", "Its runs, timed or not, include those on the perfect crystal, and the semilocal search for the defect's structures."]}}